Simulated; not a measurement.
{"series": "Ru(Me-amd)2(CO)2* → Ru(Me-amd)(CO)2* + Me-amd* (Me-amd is N,N'-dimethylacetamidinate, C4H9N2) on Ru(0001)", "what_changes": "the layer that covers the face", "about": "These values are gathered from the members' own records, and the series may have further members that aren't given here. A pair of members is compared in the methods that have both. The methods disagree on it if two put it in opposite orders, each by more than any stated margin, and it's otherwise too close to tell if one is within that margin. Signs are counted likewise. A percentage is null where the mean size is within the margin. Agreement between methods doesn't show that they're right.", "quantities": [{"quantity": "the top above the free molecule, in eV", "methods_and_checks": ["Plane-wave PAW DFT. rev-vdW-DF2 made the structures and vibrations, from starts that learned potentials proposed, and r²SCAN+rVV10, optB88-vdW and RPBE are single points on those structures. optB88-vdW is close kin to rev-vdW-DF2, so their agreement shows little. RPBE has no dispersion, so it binds large fragments too weakly, to the slab and to each other. A star marks what is adsorbed. Energies are electronic, with no zero-point energy unless they say so. PET-MAD ran with D3 dispersion. A covered cell keeps its whole layer, and no barrier to getting through that is counted. Against 15 barriers of small molecules on Ru, Rh, Ir and NiAl, derived from measurements (three are those of functionals that match molecular beams, one of them RPBE), the mean absolute error was 0.41 eV (46% of the mean size) in rev-vdW-DF2, 0.50 (55%) in r²SCAN+rVV10, 0.35 (39%) in optB88-vdW and 0.16 (18%) in RPBE. On average rev-vdW-DF2 put the 7 from the gas 0.56 eV (77%) too low, the 5 splittings on the surface 0.29 eV (31%) too low and the 3 recombinations 0.28 eV (22%) too high. In rev-vdW-DF2, 29 differences between them of over 0.2 eV (0.87 on average) were 58% off, and 86% had the right sign. So rev-vdW-DF2 missed our pass mark (0.2 eV and 25%, with differences under 50% off and 85% right in sign). RPBE met it. Trends between faces are barely tested. No measured case had a halogen, a precursor or a large ligand, or was on Mo or a silicide. That check is of clean faces. Among spectators only two values were checked, water's binding among O on Ru and CO's barrier to burning among O on Rh (with 0.44 of a layer, against the measured 0.5), and the mean absolute error was 0.18 eV (20% of the mean size) in rev-vdW-DF2, 0.33 (37%) in r²SCAN+rVV10, 0.18 (21%) in optB88-vdW and 0.27 (30%) in RPBE. These are too few for a pass."], "members": [{"member": "none", "rev-vdW-DF2": -4.39, "r²SCAN+rVV10": -5.13, "optB88-vdW": -4.39, "RPBE": -0.83}, {"member": "Me-amd*, 2 in the cell, or 1.3 a nm² (Me-amd is N,N'-dimethylacetamidinate, C4H9N2)", "note": "Its own record lists doubts.", "rev-vdW-DF2": -3.84, "r²SCAN+rVV10": -4.56, "optB88-vdW": -3.99, "RPBE": 0.26}, {"member": "Me-amd*, 3 in the cell, or 1.9 a nm² (Me-amd is N,N'-dimethylacetamidinate, C4H9N2)", "note": "Its own record lists doubts.", "rev-vdW-DF2": -3.01, "r²SCAN+rVV10": -3.82, "optB88-vdW": -3.13, "RPBE": 2.33}, {"member": "NH*, 6 in the cell, or 3.8 a nm²", "note": "Its own record lists doubts.", "rev-vdW-DF2": -3.15, "r²SCAN+rVV10": -3.81, "optB88-vdW": -3.19, "RPBE": 0.64}, {"member": "C2H5*, 7 in the cell, or 4.4 a nm²", "note": "The reactants are still whole on both sides of this saddle, so it only changes how they're bound. Its own record lists doubts. ", "rev-vdW-DF2": -1.51, "r²SCAN+rVV10": -2.1, "optB88-vdW": -1.86, "RPBE": 3.13}, {"member": "CH3*, 8 in the cell, or 5.0 a nm²", "note": "Its own record lists doubts.", "rev-vdW-DF2": -1.55, "r²SCAN+rVV10": -2.07, "optB88-vdW": -1.92, "RPBE": 2.18}, {"member": "H*, 8 in the cell, or 5.0 a nm²", "note": "Its own record lists doubts.", "rev-vdW-DF2": -4.13, "r²SCAN+rVV10": -4.91, "optB88-vdW": -4.05, "RPBE": -0.19}, {"member": "O*, 8 in the cell, or 5.0 a nm²", "note": "Its own record lists doubts.", "rev-vdW-DF2": -3.34, "r²SCAN+rVV10": -4.03, "optB88-vdW": -3.28, "RPBE": 0.76}, {"member": "CO*, 9 in the cell, or 5.7 a nm²", "note": "Its own record lists doubts.", "rev-vdW-DF2": -4.3, "r²SCAN+rVV10": -4.99, "optB88-vdW": -4.04, "RPBE": 1.47}, {"member": "NH*, 9 in the cell, or 5.7 a nm²", "note": "Its own record lists doubts.", "rev-vdW-DF2": -2.71, "r²SCAN+rVV10": -3.44, "optB88-vdW": -2.63, "RPBE": 1.51}, {"member": "O*, 12 in the cell, or 7.5 a nm²", "note": "Its own record lists doubts.", "rev-vdW-DF2": -2.7, "r²SCAN+rVV10": -3.49, "optB88-vdW": -2.78, "RPBE": 1.35}, {"member": "H*, 16 in the cell, or 10.1 a nm²", "note": "Its own record lists doubts.", "rev-vdW-DF2": -3.23, "r²SCAN+rVV10": -3.93, "optB88-vdW": -3.23, "RPBE": 0.58}, {"member": "Al*, 21 in the cell, or 13.2 a nm²", "note": "The reactants are still whole on both sides of this saddle, so it only changes how they're bound. Its own record lists doubts.", "rev-vdW-DF2": -1.53, "r²SCAN+rVV10": -2.04, "optB88-vdW": -1.75, "RPBE": 0.6}, {"member": "Zn*, 25 in the cell, or 15.7 a nm²", "note": "The reactants are still whole on both sides of this saddle, so it only changes how they're bound. Its own record lists doubts.", "rev-vdW-DF2": -0.03, "r²SCAN+rVV10": -0.44, "optB88-vdW": -0.28, "RPBE": 1.84}], "agreement": {"margin": 0.05, "all methods but RPBE": {"on_each_member's_sign": {"agree": 13, "disagree": 0, "too_close_to_tell": 1}, "on_each_pair's_order": {"agree": 82, "disagree": 0, "too_close_to_tell": 9}}, "all methods": {"on_each_member's_sign": {"agree": 2, "disagree": 12}, "on_each_pair's_order": {"agree": 63, "disagree": 21, "too_close_to_tell": 7}}, "r²SCAN+rVV10 against rev-vdW-DF2": {"on_each_member's_sign": {"agree": 13, "disagree": 0, "too_close_to_tell": 1}, "on_each_pair's_order": {"agree": 86, "disagree": 0, "too_close_to_tell": 5}, "mean_difference": -0.667, "mean_absolute_difference_as_percent_of_the_mean_size": 23.7, "mean_absolute_difference_in_changes_between_members_as_percent_of_their_mean_size": 9.2}, "optB88-vdW against rev-vdW-DF2": {"on_each_member's_sign": {"agree": 13, "disagree": 0, "too_close_to_tell": 1}, "on_each_pair's_order": {"agree": 83, "disagree": 0, "too_close_to_tell": 8}, "mean_difference": -0.0786, "mean_absolute_difference_as_percent_of_the_mean_size": 5.2, "mean_absolute_difference_in_changes_between_members_as_percent_of_their_mean_size": 14.4}, "RPBE against rev-vdW-DF2": {"on_each_member's_sign": {"agree": 2, "disagree": 11, "too_close_to_tell": 1}, "on_each_pair's_order": {"agree": 65, "disagree": 19, "too_close_to_tell": 7}, "mean_difference": 3.93, "mean_absolute_difference_as_percent_of_the_mean_size": 139.6, "mean_absolute_difference_in_changes_between_members_as_percent_of_their_mean_size": 77.2}}}]}